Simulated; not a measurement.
{"series": "Exchange of hydroxide, oxide or water for H₄SiO₄, to give W(VI) with n × silicate, at a net charge of −2", "what_changes": "the number of ligands, n", "about": "These values are gathered from the members' own records, and the series may have further members that aren't given here. A pair of members is compared in the methods that have both. The methods disagree on it if two put it in opposite orders, each by more than any stated margin, and it's otherwise too close to tell if one is within that margin. Signs are counted likewise. A percentage is null where the mean size is within the margin. Agreement between methods doesn't show that they're right.", "quantities": [{"quantity": "log₁₀ K of exchange, with 12 outer waters", "methods_and_checks": ["Single points in def2-TZVPD and SMD water, with any CCSD(T) in a local approximation (DLPNO) and near its basis limit, on B3LYP-D4's structures and vibrations of the lowest forms that a learned potential proposed, at 25 °C. Any CCSD(T) has ωB97M-V's outer waters. All methods share their arrangements, which scatter by about 6 kJ/mol a solute, so small differences between members may be chance. We found too few measured constants of this sort to check it. As a rough guide, this is the check of our binding constants. Against 553 binding constants that were measured, or follow from measured constants, ωB97M-V's values with 12 outer waters were 2.5 powers of ten off on average (50% of their mean size), with a mean error of +1.8."], "members": [{"member": "n = 1", "note": "[WO₄]²⁻ + H₄SiO₄ ⇌ [WO₃(H₂SiO₄)(H₂O)]²⁻.", "ωB97M-V": -7.2, "PBE0-D3(BJ)": -10.3, "r²SCAN-D4": -9.0}, {"member": "n = 2", "note": "[WO₃(H₂SiO₄)(H₂O)]²⁻ + H₄SiO₄ ⇌ [WO₂(H₂SiO₄)(H₃SiO₄)(OH)(H₂O)]²⁻.", "ωB97M-V": 3.9, "PBE0-D3(BJ)": 3.5, "r²SCAN-D4": 3.4}], "agreement": {"margin": 0.5, "all methods": {"on_each_member's_sign": {"agree": 2, "disagree": 0}, "on_each_pair's_order": {"agree": 1, "disagree": 0}}, "PBE0-D3(BJ) against ωB97M-V": {"on_each_member's_sign": {"agree": 2, "disagree": 0}, "on_each_pair's_order": {"agree": 1, "disagree": 0}, "mean_difference": -1.75, "mean_absolute_difference_as_percent_of_the_mean_size": 31.5, "mean_absolute_difference_in_changes_between_members_as_percent_of_their_mean_size": 24.3}, "r²SCAN-D4 against ωB97M-V": {"on_each_member's_sign": {"agree": 2, "disagree": 0}, "on_each_pair's_order": {"agree": 1, "disagree": 0}, "mean_difference": -1.15, "mean_absolute_difference_as_percent_of_the_mean_size": 20.7, "mean_absolute_difference_in_changes_between_members_as_percent_of_their_mean_size": 11.7}}}, {"quantity": "log₁₀ K of exchange, with no outer waters", "methods_and_checks": ["Single points in def2-TZVPD and SMD water, with any CCSD(T) in a local approximation (DLPNO) and near its basis limit, on B3LYP-D4's structures and vibrations of the lowest forms that a learned potential proposed, at 25 °C. Each species' form was chosen by ωB97M-V, allowing for outer waters, and so needn't be its lowest without them, or in another method. We found too few measured constants of this sort to check it. As a rough guide, this is the check of our binding constants. Against 553 binding constants that were measured, or follow from measured constants, ωB97M-V's values with no outer waters were 9.3 powers of ten off on average (185% of their mean size), with a mean error of +9.3.", {"for": ["n = 1"], "about": "The local approximation can err more for a metal's oxo ions than for other species. On seven such reactions it was within 0.04 eV of canonical CCSD(T) for four, and off by 1.0, 2.2 and 2.3 powers of ten for the rest, the last being for HMnO₄'s pKa with no outer waters, which it puts at −2.0 against the canonical −4.3 (about 50% off)."}], "members": [{"member": "n = 1", "note": "[WO₄]²⁻ + H₄SiO₄ ⇌ [WO₃(H₂SiO₄)]²⁻ + H₂O.", "ωB97M-V": -3.6, "PBE0-D3(BJ)": -4.1, "r²SCAN-D4": -3.5, "LC-ωPBE-D3(BJ)": -3.4, "CCSD(T)": -3.4}, {"member": "n = 2", "note": "[WO₃(H₂SiO₄)]²⁻ + H₄SiO₄ + H₂O ⇌ [WO₂(H₂SiO₄)(H₃SiO₄)(OH)(H₂O)]²⁻.", "ωB97M-V": 1.3, "PBE0-D3(BJ)": 0.7, "r²SCAN-D4": 2.8, "LC-ωPBE-D3(BJ)": 1.3}], "agreement": {"margin": 0.5, "all methods": {"on_each_member's_sign": {"agree": 2, "disagree": 0}, "on_each_pair's_order": {"agree": 1, "disagree": 0}}, "PBE0-D3(BJ) against ωB97M-V": {"on_each_member's_sign": {"agree": 2, "disagree": 0}, "on_each_pair's_order": {"agree": 1, "disagree": 0}, "mean_difference": -0.55, "mean_absolute_difference_as_percent_of_the_mean_size": 22.4, "mean_absolute_difference_in_changes_between_members_as_percent_of_their_mean_size": 2.0}, "r²SCAN-D4 against ωB97M-V": {"on_each_member's_sign": {"agree": 2, "disagree": 0}, "on_each_pair's_order": {"agree": 1, "disagree": 0}, "mean_difference": 0.8, "mean_absolute_difference_as_percent_of_the_mean_size": 32.7, "mean_absolute_difference_in_changes_between_members_as_percent_of_their_mean_size": 28.6}, "LC-ωPBE-D3(BJ) against ωB97M-V": {"on_each_member's_sign": {"agree": 2, "disagree": 0}, "on_each_pair's_order": {"agree": 1, "disagree": 0}, "mean_difference": 0.1, "mean_absolute_difference_as_percent_of_the_mean_size": 4.1, "mean_absolute_difference_in_changes_between_members_as_percent_of_their_mean_size": 4.1}}}, {"quantity": "the product's shortest bond from the centre to that ligand, in Å", "methods_and_checks": ["B3LYP-D4 in C-PCM water, with no outer waters. Each species' form was chosen by ωB97M-V, allowing for outer waters, and so needn't be its lowest without them, or in another method."], "members": [{"member": "n = 1", "note": "In [WO₃(H₂SiO₄)]²⁻.", "B3LYP-D4": 2.048}, {"member": "n = 2", "note": "In [WO₂(H₂SiO₄)(H₃SiO₄)(OH)(H₂O)]²⁻.", "B3LYP-D4": 1.943}]}]}